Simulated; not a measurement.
{"formula": "Sr3YTe4", "space_group": "Cmmm", "property": "orbital make-up of the electronic states", "method": {"name": "r²SCAN+rVV10, with Löwdin's projections of the states", "program": "our DFT code", "known_error": "In our tests on 61 crystals, our DFT code and VASP agreed within 0.05 eV on a centre and 1 point on a share nine times in ten, but another choice of orbitals often changes a share by 10 to 60% of itself, and typically moves a centre by 0.1 eV, or by 0.3 for an early metal's d and 0.7 for a metal's p."}, "notes": ["Our DFT code projects the states on free atoms' orbitals, made orthogonal by Löwdin's method, and our own script averages over energy, so counts and shares are approximate.", "A shell's centre is the mean energy of the middle 80% of its filled states, over all its element's atoms, and its marks are the means around their 10% and 90% points. Its count includes its share of the bonds, so a formally empty shell has one too.", "Energies are from the Fermi level, and states are counted down to −17 eV. A shell may have gaps between its marks, so its centre is a mean and needn't be a level. Weight in a distant band can pull a mark far out, and the centre too.", "Densities of states are of both spins, and are converged to about 5%, except beside narrow peaks and in dips. Those at the Fermi level are averaged over about 0.1 eV, so beside a steep edge they take in its tail.", "The rest of the states lies in shells that aren't named, such as most elements' outer s, or in no orbital, as between the atoms. Most metals' empty p shells aren't projected on, so their neighbours' counts and shares take in part of that weight.", "The empty d shell of Sr is projected on for the shares, and not for the counts.", "The d shells of Sr and Y are wide enough to take in part of the neighbours' states, so their weight in the filled states and at the Fermi level can be too high.", "These states are calculated without spin–orbit coupling, which would split Te 5p."], "structure": {"cell": {"a": 9.241, "b": 13.005, "c": 4.577}, "sites": [["Sr", "2a", 0, 0, 0], ["Sr", "4f", 0.25, 0.25, 0.5], ["Y", "2b", 0.5, 0, 0], ["Te", "4h", 0.2641, 0, 0.5], ["Te", "4i", 0, 0.2579, 0]], "relaxed_in": "r²SCAN+rVV10", "starting_structure": "a calculated one from the Alexandria database"}, "values": {"filled_shells": {"Y 4d": {"electrons_per_atom": 2.1, "centre_eV": null, "lower_mark_eV": null, "upper_mark_eV": -0.2}, "Te 5s": {"electrons_per_atom": 1.8, "centre_eV": -12.3, "lower_mark_eV": -12.6, "upper_mark_eV": -12.1}, "Te 5p": {"electrons_per_atom": 5.2, "centre_eV": -3.89, "lower_mark_eV": -5.0, "upper_mark_eV": -3.1}}, "states_at_the_fermi_level_per_eV_per_atom": 0.3, "mean_states_per_eV_per_atom_in_ranges_from_the_fermi_level": {"−1.5 to 0 eV": 0.083, "−0.3 to 0 eV": 0.25, "0 to 0.3 eV": 0.4, "0 to 1.5 eV": 0.59}, "shares_at_the_fermi_level_percent": {"Y 4d": 50, "Sr 4d": 37, "Te 5p": 7, "the rest": 6}, "states_at_the_fermi_level_per_eV_per_atom_of_its_element": {"Sr 4d": 0.3, "Y 4d": 1.18, "Te 5s": 0.003, "Te 5p": 0.041}}, "ground_state": {"method": "r²SCAN+rVV10", "program": "our DFT code", "energy_above_hull_meV_per_atom": 39, "magnetic_order": "none"}, "notes_on_the_results": {"notes": ["Part of Y 4d lies far down, among the s bands, which pull its lower mark down to −9.1 eV, and can pull its centre too, which comes out at −3.41 eV, so neither is given as a value.", "Within 1.5 eV of the Fermi level the density of states, per eV and atom and averaged over about 0.1 eV, is highest (1.04) at the upper end of that range. Unaveraged, it is under 0.002, as in a gap or a very light band, from about −2.34 to −0.79 eV."]}, "run_times": {"this_property": ["Our DFT code, r²SCAN+rVV10 single point with density of states, 2 runs (8 atoms, 200 k-points, 1,134-point k-mesh for the density of states): 29 s each on 16 vCPUs (AMD EPYC).", "Of these, the runs added for the analysis of the shells (methods run: r²SCAN+rVV10) used 7.7 vCPU-minutes.", "Of these, the runs added for the analysis of the Fermi level (methods run: r²SCAN+rVV10) used 7.7 vCPU-minutes.", "A calculation may also rest on runs that weren't added for it."]}}